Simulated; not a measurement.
{"formula": "K2MgBe2Se4", "space_group": "C2/m", "property": "spin–orbit splittings at the band edges", "method": {"name": "r²SCAN with spin–orbit coupling", "program": "dft", "known_error": "In our tests on 11 semiconductors with no atom heavier than tellurium, r²SCAN's split-off energies were typically 5% under the measured ones (in Carrier and Wei, arXiv:cond-mat/0403409), while its gaps are usually too narrow, and its spin splittings have had only one test against measurement (Sakano et al., arXiv:1205.3005)."}, "notes": ["The bands, and so the gap, were made self-consistent with spin–orbit coupling, with no atom moved.", "The crystal has an inversion, which with time reversal keeps every level twofold, so no band's spins are split.", "Coordinates of k are in the reciprocal axes of the conventional cell.", "The remaining notes are on the crystal's structure and ground state.", "The gap in r²SCAN is typically 20 to 30% too narrow, by our tests."], "values": {"r²SCAN_gap_without_the_coupling_eV": 3.31, "r²SCAN_gap_with_the_coupling_eV": 3.3, "valence_top_at": "Γ", "conduction_bottom_at": "zone-boundary point k = (0, 0, 0.5)", "valence_spin_splitting_meV": 0, "valence_spin_splitting_coefficient_α_eV_Å": 0, "conduction_spin_splitting_meV": 0, "conduction_spin_splitting_coefficient_α_eV_Å": 0}, "structure": {"cell": {"a": 14.907, "b": 3.819, "c": 7.64, "beta": 109.24}, "sites": [["K", "4i", 0.125, 0, 0.5353], ["Mg", "2a", 0, 0, 0], ["Be", "4i", 0.3251, 0, 0.0233], ["Se", "4i", 0.208, 0, 0.1618], ["Se", "4i", 0.4704, 0, 0.2185]], "relaxed_in": "r²SCAN", "starting_structure": "a calculated one from the Alexandria database"}, "ground_state": {"method": "r²SCAN", "program": "dft", "energy_above_hull_meV_per_atom": 16, "magnetic_order": "none"}, "notes_on_the_results": {"notes": ["Without the coupling, neither edge is a threefold level that lies clear of the other bands, so no split-off energy is given."]}, "run_times": {"this_property": ["r²SCAN+SOC single point with band energies (9 atoms, 48 k-points, with a search for the band edges over many further k-points): 13 s on 16 vCPUs (Intel Xeon)."]}}